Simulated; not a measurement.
{"material": "amorphous In₅₇Ga₄₃ oxide", "nominal_atomic_percent": {"Ga": 17.2, "In": 22.8, "O": 60.0}, "how_its_cells_were_made": "The learned potential PET-MAD-S 1.6 cooled 6 melts of about 100 atoms (starting temperature 3200 to 3400 K) at 70 to 75 K/ps, with its pressure corrected to DFT's, to 45% of their starting temperature, and then to 300 K in a few ps. VASP, in r²SCAN+rVV10 without spin, then relaxed each glass's atoms and volume at 0 K. Springs kept the hot anions from pairing. So fast a quench leaves more disorder than a real glass has, and the composition may really crystallise or unmix.", "cell": "Number 4 of 6. One cell's values scatter about the glass's.", "atoms_in_the_cell": {"Ga": 18, "In": 22, "O": 60}, "structure": {"method": "A learned potential's quench, last relaxed in r²SCAN+rVV10 by our DFT code.", "cubic_cell_side_angstrom": 10.776, "positions_angstrom": {"Ga": [[1.32, 1.49, 7.77], [10.33, 7.47, 10.21], [6.91, 1.87, 10.16], [9.96, 2.09, 10.08], [2.72, 6.75, 3.65], [10.57, 7.65, 4.04], [5.0, 5.2, 10.52], [7.47, 9.51, 1.2], [8.36, 9.81, 9.21], [3.59, 0.4, 5.86], [6.07, 4.64, 2.76], [8.56, 7.43, 7.47], [4.9, 10.54, 10.73], [2.18, 9.24, 9.13], [8.43, 6.5, 2.19], [2.16, 1.61, 0.22], [4.85, 5.94, 5.48], [3.28, 8.32, 6.45]], "In": [[2.34, 7.27, 0.76], [8.25, 2.28, 2.53], [1.38, 4.72, 5.35], [9.27, 2.04, 6.48], [2.84, 5.94, 8.52], [5.57, 8.24, 3.34], [6.41, 4.72, 7.85], [8.27, 5.05, 10.41], [5.45, 7.94, 9.04], [4.21, 2.34, 8.14], [2.33, 9.69, 3.37], [8.34, 10.46, 4.31], [6.18, 2.75, 5.18], [8.55, 5.14, 5.34], [5.15, 1.1, 2.59], [10.61, 10.09, 1.28], [3.1, 3.93, 2.61], [0.41, 4.6, 0.81], [6.34, 10.21, 6.58], [0.63, 1.6, 4.13], [10.49, 4.98, 7.94], [0.19, 9.63, 6.59]], "O": [[2.1, 9.57, 5.49], [4.91, 3.11, 3.36], [1.35, 10.46, 8.14], [3.89, 6.7, 10.21], [7.33, 7.93, 2.12], [7.26, 6.25, 6.68], [3.8, 0.27, 4.03], [1.25, 6.81, 4.78], [0.33, 0.93, 6.06], [6.42, 6.1, 9.66], [3.33, 5.19, 4.46], [4.42, 4.29, 8.98], [4.02, 7.65, 4.88], [2.08, 7.88, 7.84], [5.4, 1.11, 9.45], [5.63, 9.95, 1.79], [9.88, 9.1, 4.9], [9.19, 8.96, 0.0], [6.68, 9.22, 4.77], [1.91, 5.76, 2.13], [9.37, 1.65, 4.19], [7.15, 3.55, 9.48], [1.11, 8.73, 10.6], [1.17, 0.41, 2.57], [7.12, 8.73, 7.96], [3.44, 8.08, 2.44], [6.65, 9.6, 10.28], [8.46, 0.88, 9.75], [2.75, 1.87, 6.59], [9.78, 6.29, 0.9], [8.68, 10.58, 2.14], [7.5, 3.91, 3.84], [2.03, 3.29, 0.94], [4.46, 6.84, 7.31], [5.29, 1.34, 6.49], [4.7, 4.86, 1.46], [1.71, 4.7, 7.4], [9.32, 6.33, 3.74], [7.69, 3.43, 6.6], [8.24, 0.23, 6.46], [0.63, 8.47, 2.55], [10.07, 4.07, 9.76], [3.91, 9.29, 9.78], [0.46, 0.88, 10.76], [9.65, 8.94, 8.11], [5.12, 4.27, 6.26], [9.62, 2.95, 1.1], [9.89, 6.5, 6.53], [6.8, 1.18, 3.89], [10.26, 3.94, 5.96], [9.14, 6.52, 9.07], [1.11, 6.14, 10.05], [6.63, 1.96, 1.19], [4.31, 9.78, 6.95], [2.48, 1.97, 9.21], [7.41, 5.12, 1.51], [1.44, 3.39, 3.77], [3.64, 0.77, 0.96], [10.45, 2.16, 8.25], [5.89, 6.14, 3.88]]}}, "density": {"method": "The volume that VASP's r²SCAN+rVV10 gave after the learned potential's quench.", "known_error": "It was 4% from the measured density (root mean square) in 45 oxide glasses and dense films.", "g_per_cm3": 6.29}, "thermal_conductivity": {"method": "Calculated by the harmonic theory of Allen and Feldman, in r²SCAN+rVV10 without spin, by our plane-wave PAW DFT code. That relaxed the cell's atoms again at its volume, to 0.003 eV/Å, and found its force constants by perturbation theory, at 500 eV and Γ. They were interpolated to 4×4×4 wavevectors, with the long-ranged forces of the Born charges. A mode's diffusivity sums its couplings to the others by the heat flux, and we gave that sum's delta function a Gaussian's standard deviation of 1 meV, which is four spacings of the lower half of the modes. The modes have Bose–Einstein statistics, and the structure is frozen at every temperature. Anharmonicity, the long free paths of sound waves, any electrons' heat and a film's interfaces are left out.", "known_error": "It usually reads low, and it failed its check on films. For about 55 bulk oxide glasses at room temperature, it gave a median 0.8 of the measured value, and 0.65 to 1.1 for eight in ten. About a quarter of those were measured as diffusivities, which we multiplied by our own heat capacities. For 19 oxide and nitride films the median was 0.8 too, but that range was 0.5 to 1.6, and it predicted the changes between one laboratory's films no better than assuming none. In–Zn and In–Ga–Zn oxides read 0.45 to 0.75, and no oxide of Hf or Zr could be checked. Other temperatures are nearly unchecked, and the cold values can be much lower still, as Si₃N₄'s was at 100 K.", "at_300_k_w_per_m_k": 0.821, "along_x_y_and_z_at_300_k_w_per_m_k": [0.861, 0.758, 0.845], "by_temperature_w_per_m_k": {"100 K": 0.455, "150 K": 0.604, "200 K": 0.705, "250 K": 0.774, "300 K": 0.821, "400 K": 0.879, "500 K": 0.91, "600 K": 0.928}}, "dielectric_response": {"method": "Perturbation theory in r²SCAN+rVV10 by our DFT code, on a shifted 2×2×2 mesh, with the ions' part from the harmonic modes at Γ. One soft mode can dominate that part in a cell.", "known_error": "These weren't themselves checked against measurements. In 356 oxide cells both constants were a median 2% above those of a method in VASP, whose static constant erred by about 25% against measured oxides. That one was 1.6 to 1.8 times too high for five of nine films with much La or Zr, and only 0.4 to 0.6 of the four highest measured constants, those of Nb₂O₅, SrTa₂O₆, LaLuO₃ and a bismuth borate.", "electronic_dielectric_constant": 4.13, "static_dielectric_constant": 13.4, "mean_born_charges_e": {"Ga": 2.99, "In": 3.26, "O": -2.09}}, "run_times": ["r²SCAN+rVV10 relaxation, perturbation theory with a field and Allen–Feldman sums in our DFT code (100 atoms): 761 s on 16 vCPUs (Intel Xeon)."]}